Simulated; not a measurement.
{"formula": "CsInBrCl", "space_group": "R3m", "property": "effective masses", "method": {"name": "r²SCAN+rVV10 without spin–orbit coupling or phonons, as the bare bands' conductivity masses, averaged over each edge's carriers at 300 K", "program": "The DFT code and BoltzTraP2 26.3.1", "known_error": "We have no test on bands as narrow as its holes', whose masses depend strongly on the functional, and whose real carriers often hop as small polarons, while in our tests the electrons' masses of 12 semiconductors were 8% off HSE06's."}, "notes": ["A carrier's mass is the harmonic mean over directions.", "The distance to the next band is the least at one k-point, among the states within 0.1 eV of the edge.", "Spin–orbit coupling on its heavy atoms can change the masses markedly.", "Values are capped at 50 mₑ. A heavier mass is only rough, and the interpolation's noise can make it far too light.", "Coordinates of k are in the reciprocal axes of the conventional cell.", "The remaining notes are on the crystal's structure and ground state.", "The gap of a halide in r²SCAN+rVV10 is typically 25 to 35% too narrow, by our tests."], "values": {"electron_mass_mₑ": 0.43, "electron_masses_by_direction_mₑ": {"in the ab plane": 0.42, "along c": 0.46}, "electron_density_of_states_mass_mₑ": 0.42, "effective_density_of_conduction_states_at_300_K_per_cm3": 6.9e+18, "conduction_bottom_at": "zone-boundary point k = (0, 0, 1.5)", "distance_to_the_next_conduction_band_eV": 1.53, "hole_mass_mₑ": 6.8, "hole_masses_by_direction_mₑ": {"in the ab plane": 4.8, "along c": "over 50"}, "hole_density_of_states_mass_mₑ": 12, "effective_density_of_valence_states_at_300_K_per_cm3": 1.1e+21, "valence_top_at": "near k = (0.34, 0.34, 0)", "distance_to_the_next_valence_band_eV": 1.5}, "structure": {"cell": {"a": 4.634, "c": 24.667}, "sites": [["Cs", "3a", 0, 0, 0], ["In", "3a", 0, 0, 0.1606], ["Br", "3a", 0, 0, 0.5709], ["Cl", "3a", 0, 0, 0.7524]], "relaxed_in": "r²SCAN+rVV10", "starting_structure": "a calculated one from the Alexandria database"}, "ground_state": {"method": "r²SCAN+rVV10", "program": "dft", "energy_above_hull_meV_per_atom": 127, "magnetic_order": "none"}, "notes_on_the_results": {"notes": ["Holes, whose edge lies at a point near k = (0.34, 0.34, 0): 4.76 mₑ in the ab plane and 52 along c, with a harmonic mean of 6.83. Their density-of-states mass, with all bands and valleys, is 12.5 mₑ. At the edge's own wavevector, the next band lies 1.82 eV lower. Among the states within 0.1 eV of the edge, that vertical distance falls to about 1.50 eV."]}, "run_times": {"this_property": ["r²SCAN+rVV10 single point with band energies, 4 runs (4 atoms, 64 k-points): from 5 s (bands at 1 k-point) to 15 s (bands at 48 k-points) on 4 vCPUs (Intel Xeon), summing to 38 s.", "r²SCAN+rVV10 single point with band energies, 3 runs (4 atoms, 64 k-points): from 8 s to 16 s (both of those: bands at 320 k-points) on 16 vCPUs (Intel Xeon), summing to 39 s.", "BoltzTraP2, band interpolation and Boltzmann transport (4 atoms, 2 bands, 349 irreducible k-points): 16 s on 4 vCPUs (AMD EPYC).", "Together these used 14 vCPU-minutes."]}}